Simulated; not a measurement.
{"film": "amorphous InGaZnO₄ (cooled at 270 K/ps)", "defect": "one added H", "method": "Plane-wave PAW DFT in VASP 6.6.1, with the potentials In_d, Ga_d_GW, Zn, O and H, at 450 eV, in a periodic amorphous cell of about 72 metal atoms, made self-consistent at the one k-point (¼, ¼, ¼). Each run begins with a rough one in PBEsol, which in a charged cell gives a BRMIX warning, as it starts from neutral atoms. Every run is a single point at a structure that r²SCAN relaxed in our DFT code, in a cell that a learned potential had quenched. A defect's structure is a minimum from a search about one site. It needn't be the lowest there, nor its charge the stable one. The cell has one defect for about 100 O, and a uniform background cancels any charge. Its O are matched to the perfect film's by the least movement, which also names any vacant site, and a distance from the defect is from the nearest of that site and its H. r²SCAN and LAK are meta-GGAs, and HSE06 is a screened hybrid. A shift is a core electron's binding energy, as XPS sees it, less its element's mean in the perfect cell. An initial-state shift has no hole, and is that of the depth of r²SCAN's 1s level, for the metals too. A shift with the hole comes from the cost in total energy of taking an electron from one atom's O 1s, In 3d, Ga 2p or Zn 2p shell and out of the cell, while the valence electrons relax, without spin, and the atoms and the other core electrons are held. That cost less the 1s level's depth is set against its mean over eight O, or two atoms of that metal, drawn at random from the perfect cell, and the difference is added to the initial-state shift. A defect's cell is aligned with the perfect one on the levels of the half of the atoms that lie furthest from the defect. The atoms described are any hydroxyl's O, the nearest metal to any H on metal and, where electrons are trapped, the nearby metal or pair of metals whose spheres gain most s electrons in r²SCAN. Beside an H, those must also match the metals that hold the electrons in our DFT code. If that leaves no O or no metal, the most changed one is added, which is that within 4 Å whose 1s level the defect moves most, up or down. In, Ga and Zn count as bonded to O within 2.65, 2.35 and 2.5 Å, and to H within 2.45, 2.2 and 2.25, and H to O within 1.3.", "film's_making": "The film is modelled by 8 cubic, periodic and stoichiometric cells of 168 atoms, with no surface and no hydrogen of their own. A learned potential cooled each from a melt, at 270 K/ps from 1,900 to 700 K, at no pressure. r²SCAN relaxed the cells to zero pressure, though a cube keeps a shear stress of about 1 GPa, and aged them: it put a vacancy (neutral, and +2) or a proton at each O, or a hydride beside each metal atom, relaxed, undid that and relaxed again, and kept any form that was over 0.04 eV lower with no O–O or metal–metal bond. A wider search can still find lower ones. A sputtered or ALD film isn't made so, and its structure may differ.", "known_errors": "An initial-state shift can have the wrong sign beside a defect: in our first 450 or so defects, r²SCAN's hole added 0.4 to 1.0 eV at a hydroxyl, and took 0.3 to 1.0 eV from a metal with trapped electrons, 0.2 ± 0.1 from a hydride's metal and 0.1 ± 0.2 from an O beside a vacancy. Beside a charged defect that was alone, with no free carriers, the shifts would be roughly 0.2 eV higher for each positive charge and lower for each negative one, which can be 100% of them, and that isn't added. The few drawn atoms leave the zero of the shifts with a hole unsure by about 0.04 eV, or 8% of a shift of 0.5 eV. In five defects' cells, a cutoff of 600 eV or four k-points moved r²SCAN's shifts by at most 0.01 eV, or 2% of their mean size. Between gases, such shifts were within about 5% of those of PySCF with all electrons, though each metal had only two or three gases. No larger cell was tried, and no second code has repeated a film.", "lab_check": "Against hydroxyls' measured O 1s shifts in eight crystalline hydroxides and oxyhydroxides, r²SCAN's were 14% (0.16 eV) off on average, mostly too small, which passes our bar of 25%. LAK's and HSE06's were 12% off. In amorphous InGaZnO₄, ZnGa₂O₄ and ZnAl₂O₄, seven separations of O 1s from a metal's line, less the same in that metal's own oxide, were 92% (0.23 eV) off in r²SCAN, which misses that bar, though the sources themselves scatter by 0.1 to 0.3 eV. The shifts of metal–metal bonds in GaSe and InSe had the right sign and were 33% too small, but are too few for a test. No shift at a vacancy or a hydride was checked.", "series": "XPS shifts: added H atoms in amorphous InGaZnO₄ (cooled at 270 K/ps)", "cell": {"name": "cell 5, site 145, from a later search", "atoms_with_no_defect": "In24 Ga24 Zn24 O96", "side_Å": 12.91, "film's_density_g/cm³": 5.75}, "charge": "+1", "hydrogen_is": "a hydroxyl", "atoms_within_4_Å_of_the_defect_or_described_below,_by_their_numbers_in_this_cell,_xyz_in_Å": "H 168: 0.00 0.00 0.00; O 166: 0.05 0.47 -0.85; O 139: -1.31 -1.06 1.13; Zn 51: -0.25 -2.28 0.06; O 85: 1.63 -1.64 0.77; Zn 70: -0.87 2.40 -0.20; In 6: 1.89 1.38 -1.28; Ga 46: -2.68 -0.31 0.16; Zn 52: -0.15 -0.66 -2.65; O 111: -2.42 1.49 0.15; O 96: -0.78 -2.41 -1.89; Zn 57: 2.11 -0.46 2.33; O 119: -2.66 -0.49 -1.71; O 161: 2.73 1.87 0.64; O 148: 1.80 -0.07 -2.90; O 127: 0.68 3.21 -1.02; In 18: -1.44 -1.42 3.22; O 123: -0.78 1.33 3.61; O 165: 0.80 -1.13 3.73", "atoms": [{"line": "O 1s of atom 166", "is": "a hydroxyl's O", "neighbours_(and_how_many_O_each_metal_has)": "In at 2.10 Å (5 O), Zn at 2.14 Å (4 O), Zn at 2.23 Å (4 O); H at 0.975 Å", "from_the_defect_Å": 0.97, "in_the_perfect_film": "Zn at 2.01 Å (4 O), Zn at 2.03 Å (4 O), Zn at 2.03 Å (4 O), In at 2.06 Å (5 O)", "moved_from_there_Å": 0.12, "initial-state_shift_in_r²SCAN_eV": 0.89, "of_which_the_change_from_the_perfect_film_eV": 1.04, "shift_with_the_hole_eV": {"r²SCAN": 1.51, "LAK": 1.62, "HSE06": 1.54}}, {"line": "Zn 2p of atom 51", "is": "the most changed metal within 4 Å", "neighbours": "O at 1.93, 1.98, 2.02 and 2.11 Å; nearest metal Ga at 2.75 Å", "from_the_defect_Å": 2.3, "in_the_perfect_film": "O at 1.92, 1.94, 2.03 and 2.15 Å; nearest metal Zn at 2.81 Å", "moved_from_there_Å": 0.84, "initial-state_shift_in_r²SCAN_eV": 0.47, "of_which_the_change_from_the_perfect_film_eV": 0.41, "shift_with_the_hole_eV": {"r²SCAN": 0.46, "LAK": 0.49, "HSE06": 0.46}}], "other_atoms_within_4_Å": {"columns": "the atom (and its neighbours), its distance from the defect in Å, its initial-state shift in r²SCAN, and the change in that from the perfect film, in eV", "rows": ["O 139 (InGaZn) 2.03 0.14 0.51", "O 85 (GaZn3) 2.44 -0.06 -0.22", "Zn 70 (4 O) 2.56 0.92 0.29", "In 6 (5 O) 2.67 0.42 0.36", "Ga 46 (4 O, was 5 O) 2.70 -0.25 0.09", "Zn 52 (4 O) 2.74 0.38 0.32", "O 111 (GaZn2, was GaZn3) 2.84 -0.78 -0.10", "O 96 (GaZn3) 3.16 0.58 0.40", "Zn 57 (4 O) 3.18 -0.19 -0.01", "O 119 (Ga3) 3.20 0.39 0.30", "O 161 (InGa2) 3.37 -0.32 0.06", "O 148 (In3Zn) 3.41 0.39 0.20", "O 127 (InGa2Zn) 3.44 0.83 0.16", "In 18 (5 O) 3.80 0.03 0.22", "O 123 (In2Zn) 3.93 -0.40 0.04", "O 165 (In2GaZn) 3.98 -0.11 0.01"]}, "initial-state_shifts_in_r²SCAN_of_the_cell's_95_O_other_than_a_hydroxyl's": {"mean_change_from_the_perfect_film_of_the_10_within_4_Å_eV": 0.14, "greatest_eV": {"here": 1.06, "at_the_same_sites_in_the_perfect_film": 0.98}, "number_over_+0.8_eV": {"here": 2, "at_the_same_sites_in_the_perfect_film": 1}}, "rough_addition_to_the_shifts_beside_the_defect_if_it_were_alone,_with_no_background_or_free_carriers,_as_a_point_charge_in_the_film's_calculated_static_permittivity_eV": 0.21, "mean_seconds_for_one_hole_on_16_vCPUs,_with_the_last_two_starting_from_r²SCAN's_orbitals": {"the start in PBEsol": 304, "r²SCAN": 502, "LAK": 550, "HSE06": 2968}, "run_times": ["r²SCAN ground state, with core levels and field gradients, in VASP, 2 runs (168 to 169 atoms): 585 to 610 s each on 16 vCPUs (AMD EPYC, Intel Xeon).", "single points with a core hole in r²SCAN, then LAK, then HSE06, in VASP, 2 runs (169 atoms): 4,013 to 4,640 s each on 16 vCPUs (AMD EPYC).", "LAK ground state, with core levels and field gradients, in VASP (169 atoms): 819 s on 16 vCPUs (AMD EPYC).", "HSE06 ground state, with core levels and field gradients, in VASP (169 atoms): 3,225 s on 16 vCPUs (AMD EPYC)."]}